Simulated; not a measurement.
{"formula": "Ta4NbW4", "space_group": "I4/mmm", "property": "Bader charges", "method": {"name": "r²SCAN, with Bader's analysis of the density", "program": "our DFT code", "known_error": "In our tests on over 100 crystals, our DFT code's and VASP's mean charges of an element differed by 0.01 e in the median, and by about 0.3 e at most, in perchlorates, where our DFT code's match a calculation with all the electrons."}, "notes": ["A Bader charge is not an oxidation state: in a salt it's usually smaller, and in an alloy it also counts how the atoms share the space.", "Our own script averages the atoms' charges, and gives any maximum of the density on a bond between two like atoms of a non-metal or metalloid to those atoms.", "Electrons between the atoms, as in an electride, count as an atom's unless the density has a maximum there.", "The values leave out spin–orbit coupling."], "structure": {"cell": {"a": 9.73, "c": 3.217}, "sites": [["Ta", "8h", 0.3337, 0.3337, 0], ["Nb", "2a", 0, 0, 0], ["W", "8i", 0.3387, 0, 0]], "relaxed_in": "r²SCAN", "starting_structure": "a calculated one from the Alexandria database"}, "values": {"mean_charges_e": {"Ta": 0.4, "Nb": 0.19, "W": -0.45}, "mean_basin_volumes_Å3": {"Ta": 16.0, "Nb": 15.8, "W": 18.1}}, "ground_state": {"method": "r²SCAN", "program": "our DFT code", "energy_above_hull_meV_per_atom": 37, "magnetic_order": "none"}, "run_times": {"this_property": ["Our DFT code, r²SCAN single point with Bader charges (9 atoms, 648 k-points): 51 s on 4 vCPUs (AMD EPYC)."]}}